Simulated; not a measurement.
{"formula": "K(IF5)2(HF2)", "space_group": "I4/mcm", "property": "infrared spectrum", "method": {"name": "r²SCAN, from the harmonic vibrations at Γ and the Born charges", "program": "dft", "known_error": "In our tests of r²SCAN on 200 measured infrared and Raman lines of 41 crystals, half of the frequencies were within 1.6% and nine in ten within 7%, soft ones worst, but no intensity was compared with a measurement."}, "notes": ["By symmetry, the optical modes are 6A1g + 5B1g + 7B2g + 12Eg, seen in Raman spectra alone; 7A2u + 13Eu, seen in infrared spectra alone; and 3A1u + 6A2g + 6B1u + 3B2u, seen in neither.", "Only a few kinds of bond are examined in naming a mode's motion, so it may also stretch others.", "The lines are at their harmonic, transverse frequencies, and a negative one is imaginary. Stability away from Γ wasn't calculated. Intensities are areas, averaged over directions and for a mole of the formula as it's written. A relative one has the largest as 100, and is null where symmetry forbids the line. Brackets give the direction of the field that is absorbed. Only the main shares of the kinetic energy are given.", "The values leave out spin–orbit coupling.", "The remaining notes are on the crystal's structure and ground state.", "The gap of a halide in r²SCAN is typically 25 to 35% too narrow, by our tests.", "With spin–orbit coupling a gap in r²SCAN is usually too narrow, so it needn't be nearer the real one than the gap without."], "caution": "Some of these results are doubtful; see the notes after them.", "structure": {"cell": {"a": 9.812, "c": 10.586}, "sites": [["K", "4a", 0, 0, 0.25], ["H", "4b", 0, 0.5, 0.25], ["I", "8h", 0.157, 0.657, 0], ["F", "8g", 0, 0.5, 0.1422], ["F", "8h", 0.2907, 0.7907, 0], ["F", "32m", 0.0834, 0.2215, 0.3749]], "relaxed_in": "r²SCAN", "starting_structure": "a measured one from the Crystallography Open Database"}, "values": {"infrared_active_lines": 20, "strongest_line_cm-1": null, "as_calculated_for_the_unstable_structure": {"strongest_line_cm-1": 1129, "its_intensity_km_per_mol": 7046, "total_intensity_km_per_mol": 11669, "highest_polar_longitudinal_frequency_cm-1": 1414, "lines": [{"frequency_cm-1": -61, "symmetry": "A2u (∥ c)", "relative_intensity": 5, "raman_active": false, "kinetic_energy": "F 99%", "motion": "shifts HF₂ groups"}, {"frequency_cm-1": 15, "symmetry": "Eg", "relative_intensity": null, "raman_active": true, "kinetic_energy": "F 88%", "motion": "turns IF₅ groups"}, {"frequency_cm-1": 29, "symmetry": "Eg", "relative_intensity": null, "raman_active": true, "kinetic_energy": "F 72%, I 27%", "motion": "shifts IF₅ groups"}, {"frequency_cm-1": 34, "symmetry": "A2g", "relative_intensity": null, "raman_active": false, "kinetic_energy": "I 48%, F 38%", "motion": "shifts IF₅ groups"}, {"frequency_cm-1": 36, "symmetry": "B2u", "relative_intensity": null, "raman_active": false, "kinetic_energy": "F 100%", "motion": "turns IF₅ groups"}, {"frequency_cm-1": 44, "symmetry": "B1g", "relative_intensity": null, "raman_active": true, "kinetic_energy": "F 76%, I 24%", "motion": "shifts IF₅ groups"}, {"frequency_cm-1": 45, "symmetry": "Eu (⊥ c)", "relative_intensity": 0, "raman_active": false, "kinetic_energy": "I 52%, F 43%", "motion": "shifts IF₅ groups"}, {"frequency_cm-1": 50, "symmetry": "A1u", "relative_intensity": null, "raman_active": false, "kinetic_energy": "F 100%", "motion": "turns IF₅ groups"}, {"frequency_cm-1": 50, "symmetry": "B1u", "relative_intensity": null, "raman_active": false, "kinetic_energy": "F 70%, I 30%", "motion": "shifts IF₅ groups"}, {"frequency_cm-1": 53, "symmetry": "Eu (⊥ c)", "relative_intensity": 0, "raman_active": false, "kinetic_energy": "F 98%", "motion": "turns IF₅ groups"}, {"frequency_cm-1": 56, "symmetry": "B2g", "relative_intensity": null, "raman_active": true, "kinetic_energy": "I 63%, F 37%", "motion": "shifts IF₅ groups"}, {"frequency_cm-1": 77, "symmetry": "A2g", "relative_intensity": null, "raman_active": false, "kinetic_energy": "F 83%", "motion": "turns IF₅ groups"}, {"frequency_cm-1": 77, "symmetry": "Eg", "relative_intensity": null, "raman_active": true, "kinetic_energy": "F 77%", "motion": "turns IF₅ groups"}, {"frequency_cm-1": 80, "symmetry": "A1g", "relative_intensity": null, "raman_active": true, "kinetic_energy": "I 56%, F 44%", "motion": "shifts IF₅ groups"}, {"frequency_cm-1": 81, "symmetry": "A2u (∥ c)", "relative_intensity": 2, "raman_active": false, "kinetic_energy": "F 89%", "motion": "turns IF₅ groups"}, {"frequency_cm-1": 88, "symmetry": "B1u", "relative_intensity": null, "raman_active": false, "kinetic_energy": "F 86%", "motion": "turns IF₅ groups"}, {"frequency_cm-1": 89, "symmetry": "B1g", "relative_intensity": null, "raman_active": true, "kinetic_energy": "F 62%, I 38%", "motion": "turns IF₅ groups"}, {"frequency_cm-1": 100, "symmetry": "Eg", "relative_intensity": null, "raman_active": true, "kinetic_energy": "F 98%", "motion": "shifts HF₂ groups"}, {"frequency_cm-1": 115, "symmetry": "A2u (∥ c)", "relative_intensity": 0, "raman_active": false, "kinetic_energy": "K 74%, F 26%"}, {"frequency_cm-1": 117, "symmetry": "B2g", "relative_intensity": null, "raman_active": true, "kinetic_energy": "F 99%", "motion": "shifts HF₂ groups"}, {"frequency_cm-1": 118, "symmetry": "Eu (⊥ c)", "relative_intensity": 2, "raman_active": false, "kinetic_energy": "F 79%, K 16%"}, {"frequency_cm-1": 130, "symmetry": "Eg", "relative_intensity": null, "raman_active": true, "kinetic_energy": "K 65%, F 35%"}, {"frequency_cm-1": 141, "symmetry": "A2g", "relative_intensity": null, "raman_active": false, "kinetic_energy": "K 71%, F 18%"}, {"frequency_cm-1": 156, "symmetry": "Eu (⊥ c)", "relative_intensity": 0, "raman_active": false, "kinetic_energy": "K 70%, F 18%"}, {"frequency_cm-1": 157, "symmetry": "Eg", "relative_intensity": null, "raman_active": true, "kinetic_energy": "F 95%", "motion": "turns HF₂ groups"}, {"frequency_cm-1": 175, "symmetry": "B1u", "relative_intensity": null, "raman_active": false, "kinetic_energy": "F 77%, I 23%", "motion": "bends IF₅ groups"}, {"frequency_cm-1": 175, "symmetry": "A2g", "relative_intensity": null, "raman_active": false, "kinetic_energy": "F 94%", "motion": "bends IF₅ groups"}, {"frequency_cm-1": 176, "symmetry": "B1g", "relative_intensity": null, "raman_active": true, "kinetic_energy": "F 94%", "motion": "bends IF₅ groups"}, {"frequency_cm-1": 178, "symmetry": "Eu (⊥ c)", "relative_intensity": 0, "raman_active": false, "kinetic_energy": "F 95%", "motion": "bends IF₅ groups"}, {"frequency_cm-1": 185, "symmetry": "A2u (∥ c)", "relative_intensity": 1, "raman_active": false, "kinetic_energy": "F 72%, I 18%", "motion": "bends IF₅ groups"}, {"frequency_cm-1": 186, "symmetry": "Eg", "relative_intensity": null, "raman_active": true, "kinetic_energy": "F 64%, K 20%, I 16%", "motion": "bends IF₅ groups"}, {"frequency_cm-1": 187, "symmetry": "Eu (⊥ c)", "relative_intensity": 2, "raman_active": false, "kinetic_energy": "F 90%"}, {"frequency_cm-1": 216, "symmetry": "A1u", "relative_intensity": null, "raman_active": false, "kinetic_energy": "F 100%", "motion": "bends IF₅ groups"}, {"frequency_cm-1": 218, "symmetry": "B2u", "relative_intensity": null, "raman_active": false, "kinetic_energy": "F 100%", "motion": "bends IF₅ groups"}, {"frequency_cm-1": 221, "symmetry": "Eg", "relative_intensity": null, "raman_active": true, "kinetic_energy": "F 100%", "motion": "bends IF₅ groups"}, {"frequency_cm-1": 243, "symmetry": "B2g", "relative_intensity": null, "raman_active": true, "kinetic_energy": "F 100%", "motion": "bends IF₅ groups"}, {"frequency_cm-1": 244, "symmetry": "Eu (⊥ c)", "relative_intensity": 0, "raman_active": false, "kinetic_energy": "F 97%", "motion": "bends IF₅ groups"}, {"frequency_cm-1": 247, "symmetry": "A1g", "relative_intensity": null, "raman_active": true, "kinetic_energy": "F 98%", "motion": "bends IF₅ groups"}, {"frequency_cm-1": 295, "symmetry": "Eu (⊥ c)", "relative_intensity": 3, "raman_active": false, "kinetic_energy": "F 76%, I 24%", "motion": "bends IF₅ groups"}, {"frequency_cm-1": 296, "symmetry": "A1g", "relative_intensity": null, "raman_active": true, "kinetic_energy": "F 72%, I 28%", "motion": "bends IF₅ groups"}, {"frequency_cm-1": 297, "symmetry": "B2g", "relative_intensity": null, "raman_active": true, "kinetic_energy": "F 74%, I 25%", "motion": "bends IF₅ groups"}, {"frequency_cm-1": 353, "symmetry": "A2u (∥ c)", "relative_intensity": 0, "raman_active": false, "kinetic_energy": "F 92%", "motion": "bends IF₅ groups"}, {"frequency_cm-1": 354, "symmetry": "B1u", "relative_intensity": null, "raman_active": false, "kinetic_energy": "F 91%", "motion": "bends IF₅ groups"}, {"frequency_cm-1": 358, "symmetry": "Eg", "relative_intensity": null, "raman_active": true, "kinetic_energy": "F 92%", "motion": "bends IF₅ groups"}, {"frequency_cm-1": 362, "symmetry": "B1g", "relative_intensity": null, "raman_active": true, "kinetic_energy": "F 92%", "motion": "bends IF₅ groups"}, {"frequency_cm-1": 365, "symmetry": "Eu (⊥ c)", "relative_intensity": 0, "raman_active": false, "kinetic_energy": "F 93%", "motion": "bends IF₅ groups"}, {"frequency_cm-1": 366, "symmetry": "A2g", "relative_intensity": null, "raman_active": false, "kinetic_energy": "F 93%", "motion": "bends IF₅ groups"}, {"frequency_cm-1": 525, "symmetry": "A2u (∥ c)", "relative_intensity": 25, "raman_active": false, "kinetic_energy": "F 78%, I 21%", "motion": "stretches I–F antisymmetrically"}, {"frequency_cm-1": 531, "symmetry": "B2u", "relative_intensity": null, "raman_active": false, "kinetic_energy": "F 100%", "motion": "stretches I–F antisymmetrically"}, {"frequency_cm-1": 533, "symmetry": "Eg", "relative_intensity": null, "raman_active": true, "kinetic_energy": "F 98%", "motion": "stretches I–F antisymmetrically"}, {"frequency_cm-1": 536, "symmetry": "B1g", "relative_intensity": null, "raman_active": true, "kinetic_energy": "F 76%, I 24%", "motion": "stretches I–F antisymmetrically"}, {"frequency_cm-1": 546, "symmetry": "B1u", "relative_intensity": null, "raman_active": false, "kinetic_energy": "F 76%, I 24%", "motion": "stretches I–F antisymmetrically"}, {"frequency_cm-1": 548, "symmetry": "Eu (⊥ c)", "relative_intensity": 10, "raman_active": false, "kinetic_energy": "F 85%, I 15%", "motion": "stretches I–F antisymmetrically"}, {"frequency_cm-1": 555, "symmetry": "B2g", "relative_intensity": null, "raman_active": true, "kinetic_energy": "F 99%", "motion": "stretches I–F"}, {"frequency_cm-1": 555, "symmetry": "A2g", "relative_intensity": null, "raman_active": false, "kinetic_energy": "F 74%, I 26%", "motion": "stretches I–F antisymmetrically"}, {"frequency_cm-1": 558, "symmetry": "Eg", "relative_intensity": null, "raman_active": true, "kinetic_energy": "F 79%, I 21%", "motion": "stretches I–F antisymmetrically"}, {"frequency_cm-1": 564, "symmetry": "A1u", "relative_intensity": null, "raman_active": false, "kinetic_energy": "F 100%", "motion": "stretches I–F antisymmetrically"}, {"frequency_cm-1": 570, "symmetry": "Eu (⊥ c)", "relative_intensity": 5, "raman_active": false, "kinetic_energy": "F 91%", "motion": "stretches I–F"}, {"frequency_cm-1": 572, "symmetry": "A1g", "relative_intensity": null, "raman_active": true, "kinetic_energy": "F 100%", "motion": "stretches I–F"}, {"frequency_cm-1": 623, "symmetry": "B2g", "relative_intensity": null, "raman_active": true, "kinetic_energy": "F 87%", "motion": "stretches I–F"}, {"frequency_cm-1": 633, "symmetry": "A1g", "relative_intensity": null, "raman_active": true, "kinetic_energy": "F 92%", "motion": "stretches I–F"}, {"frequency_cm-1": 638, "symmetry": "Eu (⊥ c)", "relative_intensity": 4, "raman_active": false, "kinetic_energy": "F 88%", "motion": "stretches I–F"}, {"frequency_cm-1": 643, "symmetry": "B1u", "relative_intensity": null, "raman_active": false, "kinetic_energy": "F 100%", "motion": "stretches H–F symmetrically"}, {"frequency_cm-1": 654, "symmetry": "A1g", "relative_intensity": null, "raman_active": true, "kinetic_energy": "F 95%"}, {"frequency_cm-1": 1129, "symmetry": "A2u (∥ c)", "relative_intensity": 100, "raman_active": false, "kinetic_energy": "H 98%", "motion": "stretches H–F antisymmetrically"}, {"frequency_cm-1": 1187, "symmetry": "Eu (⊥ c)", "relative_intensity": 2, "raman_active": false, "kinetic_energy": "H 97%", "motion": "bends HF₂ groups"}, {"frequency_cm-1": 1189, "symmetry": "Eg", "relative_intensity": null, "raman_active": true, "kinetic_energy": "H 97%", "motion": "bends HF₂ groups"}, {"frequency_cm-1": 1350, "symmetry": "B2g", "relative_intensity": null, "raman_active": true, "kinetic_energy": "H 95%", "motion": "stretches H–F antisymmetrically"}]}}, "ground_state": {"method": "r²SCAN", "program": "dft", "energy_above_hull_meV_per_atom": 0, "magnetic_order": "none"}, "notes_on_the_results": {"notes": ["No line or strength counts as a value, since the structure is unstable.", "The Born charges, as means over directions and each element's atoms, are 1.39 for K, 1.11 for H, 4.52 for I and −0.96 for F. A line's dipole needn't follow from the mean Born charges, since their principal values run from 0.23 to 2.85 for H and from −2.16 to −0.39 for F.", "An imaginary frequency means that in r²SCAN the crystal would distort along that vibration. Moving the atoms along the vibration at 61i cm⁻¹ would lower the space group to I4cm.", "A proton lies in a short hydrogen bond, which harmonic vibrations describe poorly."]}, "run_times": {"this_property": ["r²SCAN DFPT Γ-point phonons, permittivity and Born charges with their ground state (32 atoms, 3×3×3 k-mesh, further k-points of its own for the field's response): 64 s on 16 vCPUs (Intel Xeon)."]}}